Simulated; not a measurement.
{"material": "Ge/Si₀.₁₂₅Ge₀.₈₄₃₇₅Sn₀.₀₃₁₂₅ on Ge(001)", "family": "junctions of silicon, germanium and tin", "design": {"substrate": "Ge", "face": "001", "first": "Ge", "second": "Si0.125Ge0.84375Sn0.03125"}, "junction": "Ge/Si₀.₁₂₅Ge₀.₈₄₃₇₅Sn₀.₀₃₁₂₅ on Ge(001)", "substrate": "Ge", "face": "001", "method": "VASP. Each layer is strained to the substrate's lattice and relaxed in r²SCAN+rVV10. Its band edges are HSE06's, plus the shift that spin–orbit coupling gives the valence edge in r²SCAN. A superlattice of the two, relaxed in r²SCAN, lines them up. An alloy's conduction edge is the centre of its lowest unfolded valley. Its valence edge comes from the centre of its cell's three top levels, split again by the standard three-band formula, with its parents' calculated splitting under this strain and the cell's own strength of spin–orbit coupling.", "check_against_measurements": {"summary": "Against 19 measured junctions on (001), the barrier for holes missed by 0.10 eV on average, which passed narrowly. Most were measured by only one laboratory each, 17 have pure silicon as one side, and only three differ in tin, by up to 10%. The four barriers for electrons all join silicon to alloys with at most 35% germanium, so those in germanium-rich or tin alloys are unchecked, as are junctions of germanium with its tin alloys, the (110) face and the gaps.", "properties": {"barrier for holes": {"bar": "met", "least_change_taken_as_resolved": "0.2 eV"}, "barrier for electrons": {"bar": "missed, with only four measured junctions against the six needed, though those were 0.05 eV off on average", "least_change_taken_as_resolved": "0.2 eV"}}}, "limits": "The atoms are at rest and the interfaces abrupt. Each layer is taken as coherent and uniform, whether or not it could be grown so. This method's gaps are mostly too small, by up to about 0.3 eV in cubic III–V compounds, 0.5 in cubic II–VI ones and 0.9 in ZnO, so it can close a narrow gap that is really open. Against the centre of the top levels in cells of 256 atoms, in r²SCAN without spin–orbit coupling, an alloy's valence edge was mostly within 0.04 eV, but up to 0.12 too low in alloys of very unlike anions, whose highest, partly localised level lay up to 0.18 above it. The small cell also mixes the valleys, so the conduction edge can lie 0.3 eV above the cell's lowest level, and is then uncertain by about 0.1.", "definition": "A barrier is the step in energy that a carrier meets in passing from the first layer into the second, as the mean of the superlattice's two interfaces. For electrons it is the second layer's conduction edge less the first's, and for holes the first layer's valence edge less the second's.", "barriers_eV": {"HSE06": {"electrons": 0.017, "holes": 0.048}, "HSE06 with spin–orbit coupling": {"electrons": 0.017, "holes": 0.051}}, "alignment_as_calculated": "of type I, with both carriers in the first layer, though its smaller barrier is near enough to zero for the method's error to change the type", "first_layer": {"material": "Ge", "cell": "four atoms", "unstrained_a_by_Vegards_law_A": 5.65, "mean_strain_in_plane_percent": 0.0, "strain_along_growth_axis_percent": 0.0, "mean_tensile_stress_in_plane_GPa": -0.0, "mean_bond_lengths_A": {"Ge–Ge": 2.447}, "band_gap_eV": {"HSE06": 0.812, "HSE06 with spin–orbit coupling": 0.716}, "HSE06_valleys_above_conduction_edge_eV": {"L": [-0.0, -0.0, 0.0, 0.0], "Γ": [0.09], "Δ": [0.24, 0.24, 0.24], "X": [0.44, 0.44, 0.44]}, "r2SCAN_splitting_of_top_two_valence_bands_eV": 0.0, "structure_before_relaxing": {"cell_A": [[3.995, 0.0, 0.0], [0.0, 3.995, 0.0], [0.0, 0.0, 5.65]], "symbols": ["Ge", "Ge", "Ge", "Ge"], "positions_A": [[0.0, 0.0, 0.706], [1.998, 0.0, 2.119], [1.998, 1.998, 3.531], [0.0, 1.998, 4.944]]}, "structure_after_relaxing": {"cell_A": [[3.995, 0.0, 0.0], [0.0, 3.995, 0.0], [0.0, 0.0, 5.65]], "symbols": ["Ge", "Ge", "Ge", "Ge"], "positions_A": [[0.0, 0.0, 0.706], [1.998, 0.0, 2.119], [1.998, 1.998, 3.531], [0.0, 1.998, 4.944]]}}, "second_layer": {"material": "Si0.125Ge0.84375Sn0.03125", "cell": "one special quasirandom structure of 32 atoms", "unstrained_a_by_Vegards_law_A": 5.651, "mean_strain_in_plane_percent": -0.02, "strain_along_growth_axis_percent": -0.06, "mean_tensile_stress_in_plane_GPa": -0.0, "mean_bond_lengths_A": {"Ge–Ge": 2.448, "Ge–Sn": 2.567, "Si–Ge": 2.412, "Si–Si": 2.384}, "band_gap_eV": {"HSE06": 0.877, "HSE06 with spin–orbit coupling": 0.783}, "HSE06_valleys_above_conduction_edge_eV": {"L": [0.01, 0.0, 0.0, 0.0], "Δ": [0.13, 0.13, 0.1], "X": [0.27, 0.23, 0.2], "Γ": [0.24]}, "splitting_of_top_two_valence_bands_from_its_parents_under_this_strain_eV": 0.002, "small_cells_own_highest_level_above_the_valence_edge_eV": 0.01, "structure_before_relaxing": {"cell_A": [[7.99, 0.0, 0.0], [0.0, 7.99, 0.0], [0.0, 0.0, 11.304]], "symbols": ["Si", "Ge", "Ge", "Ge", "Si", "Ge", "Si", "Ge", "Sn", "Ge", "Ge", "Ge", "Ge", "Ge", "Ge", "Ge", "Ge", "Ge", "Ge", "Ge", "Ge", "Ge", "Ge", "Si", "Ge", "Ge", "Ge", "Ge", "Ge", "Ge", "Ge", "Ge"], "positions_A": [[0.0, 0.0, 0.706], [1.998, 0.0, 2.119], [1.998, 1.998, 3.532], [0.0, 1.998, 4.945], [0.0, 0.0, 6.358], [1.998, 0.0, 7.771], [1.998, 1.998, 9.184], [0.0, 1.998, 10.597], [0.0, 3.995, 0.706], [1.998, 3.995, 2.119], [1.998, 5.993, 3.532], [0.0, 5.993, 4.945], [0.0, 3.995, 6.358], [1.998, 3.995, 7.771], [1.998, 5.993, 9.184], [0.0, 5.993, 10.597], [3.995, 0.0, 0.706], [5.993, 0.0, 2.119], [5.993, 1.998, 3.532], [3.995, 1.998, 4.945], [3.995, 0.0, 6.358], [5.993, 0.0, 7.771], [5.993, 1.998, 9.184], [3.995, 1.998, 10.597], [3.995, 3.995, 0.706], [5.993, 3.995, 2.119], [5.993, 5.993, 3.532], [3.995, 5.993, 4.945], [3.995, 3.995, 6.358], [5.993, 3.995, 7.771], [5.993, 5.993, 9.184], [3.995, 5.993, 10.597]]}, "structure_after_relaxing": {"cell_A": [[7.99, 0.0, 0.0], [0.0, 7.99, 0.0], [0.0, 0.0, 11.295]], "symbols": ["Si", "Ge", "Ge", "Ge", "Si", "Ge", "Si", "Ge", "Sn", "Ge", "Ge", "Ge", "Ge", "Ge", "Ge", "Ge", "Ge", "Ge", "Ge", "Ge", "Ge", "Ge", "Ge", "Si", "Ge", "Ge", "Ge", "Ge", "Ge", "Ge", "Ge", "Ge"], "positions_A": [[0.004, 0.007, 0.689], [1.974, 0.005, 2.084], [2.005, 1.972, 3.552], [0.0, 1.97, 4.965], [0.006, 0.008, 6.364], [1.991, 0.032, 7.75], [2.028, 1.973, 9.177], [0.028, 1.886, 10.513], [0.002, 3.991, 0.699], [2.081, 3.991, 2.196], [2.01, 6.018, 3.546], [0.005, 6.02, 4.971], [0.006, 3.986, 6.367], [1.998, 3.964, 7.801], [2.005, 6.017, 9.155], [-0.001, 6.106, 10.537], [3.99, 0.031, 0.677], [6.015, 0.01, 2.078], [5.985, 1.973, 3.552], [3.996, 1.974, 4.958], [3.991, 0.004, 6.363], [6.002, 0.006, 7.726], [5.96, 1.974, 9.177], [3.969, 1.989, 10.562], [3.988, 3.962, 0.685], [5.906, 3.987, 2.188], [5.981, 6.018, 3.545], [3.991, 6.015, 4.965], [3.991, 3.991, 6.361], [5.995, 3.99, 7.777], [5.985, 6.017, 9.154], [3.994, 5.998, 10.586]]}}, "superlattice_before_relaxing": {"cell_A": [[7.99, 0.0, 0.0], [0.0, 7.99, 0.0], [0.0, 0.0, 33.892]], "symbols": ["Ge", "Ge", "Ge", "Ge", "Ge", "Ge", "Ge", "Ge", "Ge", "Ge", "Ge", "Ge", "Ge", "Ge", "Ge", "Ge", "Ge", "Ge", "Ge", "Ge", "Ge", "Ge", "Ge", "Ge", "Ge", "Ge", "Ge", "Ge", "Ge", "Ge", "Ge", "Ge", "Ge", "Ge", "Ge", "Ge", "Ge", "Ge", "Ge", "Ge", "Ge", "Ge", "Ge", "Ge", "Ge", "Ge", "Ge", "Ge", "Si", "Ge", "Ge", "Ge", "Si", "Ge", "Si", "Ge", "Sn", "Ge", "Ge", "Ge", "Ge", "Ge", "Ge", "Ge", "Ge", "Ge", "Ge", "Ge", "Ge", "Ge", "Ge", "Si", "Ge", "Ge", "Ge", "Ge", "Ge", "Ge", "Ge", "Ge", "Si", "Ge", "Ge", "Ge", "Sn", "Ge", "Ge", "Ge", "Ge", "Ge", "Ge", "Ge", "Ge", "Ge", "Ge", "Ge"], "positions_A": [[7.99, 7.99, 0.706], [1.998, 7.99, 2.119], [1.998, 1.998, 3.531], [7.99, 1.998, 4.944], [7.99, 7.99, 6.356], [1.998, 7.99, 7.769], [1.998, 1.998, 9.181], [7.99, 1.998, 10.594], [7.99, 7.99, 12.006], [1.998, 7.99, 13.419], [1.998, 1.998, 14.831], [7.99, 1.998, 16.244], [7.99, 3.995, 0.706], [1.998, 3.995, 2.119], [1.998, 5.993, 3.531], [7.99, 5.993, 4.944], [7.99, 3.995, 6.356], [1.998, 3.995, 7.769], [1.998, 5.993, 9.181], [7.99, 5.993, 10.594], [7.99, 3.995, 12.006], [1.998, 3.995, 13.419], [1.998, 5.993, 14.831], [7.99, 5.993, 16.244], [3.995, 7.99, 0.706], [5.993, 7.99, 2.119], [5.993, 1.998, 3.531], [3.995, 1.998, 4.944], [3.995, 7.99, 6.356], [5.993, 7.99, 7.769], [5.993, 1.998, 9.181], [3.995, 1.998, 10.594], [3.995, 7.99, 12.006], [5.993, 7.99, 13.419], [5.993, 1.998, 14.831], [3.995, 1.998, 16.244], [3.995, 3.995, 0.706], [5.993, 3.995, 2.119], [5.993, 5.993, 3.531], [3.995, 5.993, 4.944], [3.995, 3.995, 6.356], [5.993, 3.995, 7.769], [5.993, 5.993, 9.181], [3.995, 5.993, 10.594], [3.995, 3.995, 12.006], [5.993, 3.995, 13.419], [5.993, 5.993, 14.831], [3.995, 5.993, 16.244], [0.004, 0.007, 17.639], [1.974, 0.005, 19.034], [2.005, 1.972, 20.502], [0.0, 1.97, 21.915], [0.006, 0.008, 23.314], [1.991, 0.032, 24.7], [2.028, 1.973, 26.127], [0.028, 1.886, 27.463], [0.002, 3.991, 17.649], [2.081, 3.991, 19.146], [2.01, 6.018, 20.496], [0.005, 6.02, 21.921], [0.006, 3.986, 23.317], [1.998, 3.964, 24.751], [2.005, 6.017, 26.105], [7.99, 6.106, 27.487], [3.99, 0.031, 17.627], [6.015, 0.01, 19.028], [5.985, 1.973, 20.502], [3.996, 1.974, 21.908], [3.991, 0.004, 23.313], [6.002, 0.006, 24.676], [5.96, 1.974, 26.127], [3.969, 1.989, 27.512], [3.988, 3.962, 17.635], [5.906, 3.987, 19.138], [5.981, 6.018, 20.495], [3.991, 6.015, 21.915], [3.991, 3.991, 23.311], [5.995, 3.99, 24.727], [5.985, 6.017, 26.104], [3.994, 5.998, 27.536], [0.004, 0.007, 28.933], [1.974, 0.005, 30.329], [2.005, 1.972, 31.797], [0.0, 1.97, 33.21], [0.002, 3.991, 28.944], [2.081, 3.991, 30.44], [2.01, 6.018, 31.791], [0.005, 6.02, 33.215], [3.99, 0.031, 28.921], [6.015, 0.01, 30.322], [5.985, 1.973, 31.796], [3.996, 1.974, 33.203], [3.988, 3.962, 28.929], [5.906, 3.987, 30.432], [5.981, 6.018, 31.79], [3.991, 6.015, 33.209]]}, "superlattice_after_relaxing": {"cell_A": [[7.99, 0.0, 0.0], [0.0, 7.99, 0.0], [0.0, 0.0, 33.892]], "symbols": ["Ge", "Ge", "Ge", "Ge", "Ge", "Ge", "Ge", "Ge", "Ge", "Ge", "Ge", "Ge", "Ge", "Ge", "Ge", "Ge", "Ge", "Ge", "Ge", "Ge", "Ge", "Ge", "Ge", "Ge", "Ge", "Ge", "Ge", "Ge", "Ge", "Ge", "Ge", "Ge", "Ge", "Ge", "Ge", "Ge", "Ge", "Ge", "Ge", "Ge", "Ge", "Ge", "Ge", "Ge", "Ge", "Ge", "Ge", "Ge", "Si", "Ge", "Ge", "Ge", "Si", "Ge", "Si", "Ge", "Sn", "Ge", "Ge", "Ge", "Ge", "Ge", "Ge", "Ge", "Ge", "Ge", "Ge", "Ge", "Ge", "Ge", "Ge", "Si", "Ge", "Ge", "Ge", "Ge", "Ge", "Ge", "Ge", "Ge", "Si", "Ge", "Ge", "Ge", "Sn", "Ge", "Ge", "Ge", "Ge", "Ge", "Ge", "Ge", "Ge", "Ge", "Ge", "Ge"], "positions_A": [[7.988, 7.985, 0.698], [1.982, 7.987, 2.132], [1.992, 2.002, 3.529], [7.991, 2.002, 4.945], [7.99, 7.991, 6.353], [1.998, 7.99, 7.767], [1.995, 2.003, 9.173], [7.991, 1.998, 10.59], [7.991, 7.99, 12.002], [2.028, 7.991, 13.378], [2.015, 1.973, 14.816], [7.99, 1.878, 16.189], [7.988, 4.0, 0.697], [1.998, 3.998, 2.109], [1.993, 5.988, 3.534], [7.99, 5.988, 4.947], [7.99, 3.994, 6.354], [1.995, 3.995, 7.76], [1.995, 5.987, 9.173], [7.991, 5.992, 10.59], [7.991, 3.995, 12.006], [1.992, 3.994, 13.429], [2.015, 6.017, 14.812], [7.991, 6.112, 16.185], [3.996, 7.988, 0.761], [6.006, 7.988, 2.135], [5.997, 2.002, 3.532], [3.994, 1.998, 4.938], [3.995, 7.991, 6.352], [5.992, 7.991, 7.766], [5.996, 2.003, 9.173], [3.995, 2.013, 10.576], [3.995, 7.991, 11.948], [5.963, 7.991, 13.377], [5.977, 1.973, 14.814], [3.998, 1.997, 16.261], [3.996, 3.997, 0.693], [5.991, 3.997, 2.112], [5.996, 5.988, 3.535], [3.994, 5.992, 4.941], [3.995, 3.994, 6.352], [5.995, 3.994, 7.76], [5.996, 5.987, 9.173], [3.995, 5.977, 10.576], [3.995, 3.995, 12.016], [5.999, 3.995, 13.428], [5.977, 6.017, 14.811], [3.996, 5.992, 16.256], [-0.0, -0.002, 17.651], [1.968, -0.002, 19.051], [2.004, 1.972, 20.512], [0.002, 1.968, 21.928], [0.007, 0.012, 23.33], [1.989, 0.035, 24.711], [2.028, 1.973, 26.133], [0.03, 1.89, 27.469], [-0.001, 3.997, 17.65], [2.072, 3.997, 19.164], [2.001, 6.018, 20.519], [0.009, 6.021, 21.954], [0.008, 3.982, 23.333], [1.999, 3.961, 24.762], [2.002, 6.017, 26.109], [7.989, 6.104, 27.494], [3.998, -0.003, 17.669], [6.024, -0.005, 19.057], [5.99, 1.972, 20.513], [3.996, 1.975, 21.916], [3.991, 0.006, 23.325], [6.005, 0.009, 24.685], [5.961, 1.975, 26.134], [3.967, 1.987, 27.508], [3.998, 3.998, 17.689], [5.921, 4.001, 19.17], [5.992, 6.019, 20.534], [3.988, 6.015, 21.93], [3.99, 3.989, 23.32], [5.994, 3.989, 24.735], [5.986, 6.018, 26.108], [3.993, 6.0, 27.533], [0.004, 0.009, 28.932], [1.974, 0.006, 30.324], [2.014, 1.971, 31.795], [-0.002, 1.998, 33.183], [0.002, 3.99, 28.958], [2.096, 3.99, 30.438], [2.021, 6.02, 31.782], [-0.005, 5.992, 33.162], [3.987, 0.034, 28.916], [6.013, 0.014, 30.312], [5.973, 1.971, 31.793], [3.994, 1.961, 33.22], [3.985, 3.96, 28.912], [5.887, 3.982, 30.424], [5.967, 6.019, 31.764], [3.999, 6.03, 33.211]]}, "run_times": ["r²SCAN+rVV10 relaxation of a strained layer in VASP, 2 runs (4 to 32 atoms): 76 to 1,459 s each on 16 vCPUs (Intel Xeon).", "r²SCAN and HSE06 levels of a strained layer in VASP, 2 runs (4 to 32 atoms): 237 to 3,219 s each on 16 vCPUs (AMD EPYC, Intel Xeon).", "r²SCAN levels of a strained layer, without and with spin–orbit coupling, in VASP, 2 runs (4 to 32 atoms): 44 to 658 s each on 16 vCPUs (AMD EPYC).", "r²SCAN relaxation of the superlattice in VASP (96 atoms): 2,820 s on 60 vCPUs (Intel Xeon)."]}